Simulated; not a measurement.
{"series": "Wet etching by H₂O₂, as an oxidant, with 3 further water molecules: Si–H, with SiH₃ or GeH₃ on the centre", "what_changes": "the number of GeH₃ groups on the centre", "about": "These values are gathered from the members' own records, and the series may have further members that aren't given here. A pair of members is compared in the methods that have both. The methods disagree on it if two put it in opposite orders, each by more than any stated margin, and it's otherwise too close to tell if one is within that margin. Signs are counted likewise. A percentage is null where the mean size is within the margin. Agreement between methods doesn't show that they're right.", "quantities": [{"quantity": "the free-energy barrier at 25 °C, in kJ/mol, as the largest rise from the separate reactants, their complex or an intermediate", "methods_and_checks": ["Each cluster is a free molecule, whose name gives the bond that breaks after a dash, or as atoms 1 and 2 of its SMILES, and one step's rate isn't a film's etch rate. The functionals' values are def2-TZVPD single points by PySCF 2.15.1, in SMD water unless another continuum is named, on B3LYP-D4's structures, which a learned potential proposed, and with B3LYP-D4's vibrations. Any CCSD(T) is Psi4 1.11's DLPNO, with MP2's correction to the basis limit and ωB97M-V's solvation. The separate reactants are the cluster alone, and the etchant with its waters, each at 1 mol/L but for water, which is pure. Every method's barrier is along the path whose top is the lowest found by ωB97M-V, though it may start from a minimum beside that path, and every method's highest free energy is on that same path, which needn't be the lowest by the other methods. These calculations missed their check against measurements. ωB97M-V's barriers are 13 kJ/mol (17%) off on average for molecules in water, and order 49 of 53 clearly different pairs rightly, but its differences are about as far off as the measured ones are large. Against films' etch rates it's 27 kJ/mol (30%) off for Si, Ge and their compounds, and 44 (54%) too low for metals' oxides. It orders only 24 of 35 clear pairs of films rightly, and wrongly makes nitride faster than silica in dilute HF, and Ge slower than Si in H₂O₂.", "In our oxidations by peroxides, ωB97M-V is on average 14 kJ/mol (about 12% of the barrier) above CCSD(T) at 100 highest saddles whose O–O is over 1.7 Å, by up to 49, but on average level with it at 292 shorter ones. So a barrier with a long O–O is probably too high, and its choice between two mechanisms with unlike O–O lengths is unreliable.", "The products' complex is the lowest oxidised form that was found, which may lie further steps beyond the last saddle."], "members": [{"member": "Si(SiH₃)₃–H", "note": "Oxidation in one step. Its record lists a doubt.", "ωB97M-V": 147.4, "PBE0-D3(BJ)": 134.0, "r²SCAN-D4": 105.0, "LC-ωPBE-D3(BJ)": 167.4, "CCSD(T)": 151.6, "ωB97M-V in C-PCM": 151.1}, {"member": "Si(GeH₃)(SiH₃)₂–H", "note": "Oxidation in several steps.", "ωB97M-V": 145.8, "PBE0-D3(BJ)": 131.7, "r²SCAN-D4": 101.1, "LC-ωPBE-D3(BJ)": 166.9, "ωB97M-V in C-PCM": 145.4}, {"member": "Si(GeH₃)₂(SiH₃)–H", "note": "Oxidation in several steps.", "ωB97M-V": 144.3, "PBE0-D3(BJ)": 130.5, "r²SCAN-D4": 99.8, "LC-ωPBE-D3(BJ)": 165.0, "ωB97M-V in C-PCM": 145.9}, {"member": "Si(GeH₃)₃–H", "note": "Oxidation in several steps.", "ωB97M-V": 146.3, "PBE0-D3(BJ)": 133.0, "r²SCAN-D4": 102.2, "LC-ωPBE-D3(BJ)": 167.3, "ωB97M-V in C-PCM": 150.1}], "agreement": {"margin": 4.0, "all methods": {"on_each_member's_sign": {"agree": 4, "disagree": 0}, "on_each_pair's_order": {"agree": 0, "disagree": 0, "too_close_to_tell": 6}}, "PBE0-D3(BJ) against ωB97M-V": {"on_each_member's_sign": {"agree": 4, "disagree": 0}, "on_each_pair's_order": {"agree": 0, "disagree": 0, "too_close_to_tell": 6}, "mean_difference": -13.7, "mean_absolute_difference_as_percent_of_the_mean_size": 9.4, "mean_absolute_difference_in_changes_between_members_as_percent_of_their_mean_size": null}, "r²SCAN-D4 against ωB97M-V": {"on_each_member's_sign": {"agree": 4, "disagree": 0}, "on_each_pair's_order": {"agree": 0, "disagree": 0, "too_close_to_tell": 6}, "mean_difference": -43.9, "mean_absolute_difference_as_percent_of_the_mean_size": 30.1, "mean_absolute_difference_in_changes_between_members_as_percent_of_their_mean_size": null}, "LC-ωPBE-D3(BJ) against ωB97M-V": {"on_each_member's_sign": {"agree": 4, "disagree": 0}, "on_each_pair's_order": {"agree": 0, "disagree": 0, "too_close_to_tell": 6}, "mean_difference": 20.7, "mean_absolute_difference_as_percent_of_the_mean_size": 14.2, "mean_absolute_difference_in_changes_between_members_as_percent_of_their_mean_size": null}, "ωB97M-V in C-PCM against ωB97M-V": {"on_each_member's_sign": {"agree": 4, "disagree": 0}, "on_each_pair's_order": {"agree": 0, "disagree": 0, "too_close_to_tell": 6}, "mean_difference": 2.17, "mean_absolute_difference_as_percent_of_the_mean_size": 1.6, "mean_absolute_difference_in_changes_between_members_as_percent_of_their_mean_size": null}}}, {"quantity": "the path's highest free energy above the separate reactants at 25 °C, in kJ/mol", "methods_and_checks": ["Each cluster is a free molecule, whose name gives the bond that breaks after a dash, or as atoms 1 and 2 of its SMILES, and one step's rate isn't a film's etch rate. The functionals' values are def2-TZVPD single points by PySCF 2.15.1, in SMD water unless another continuum is named, on B3LYP-D4's structures, which a learned potential proposed, and with B3LYP-D4's vibrations. Any CCSD(T) is Psi4 1.11's DLPNO, with MP2's correction to the basis limit and ωB97M-V's solvation. The separate reactants are the cluster alone, and the etchant with its waters, each at 1 mol/L but for water, which is pure. Every method's barrier is along the path whose top is the lowest found by ωB97M-V, though it may start from a minimum beside that path, and every method's highest free energy is on that same path, which needn't be the lowest by the other methods. These calculations missed their check against measurements. ωB97M-V's barriers are 13 kJ/mol (17%) off on average for molecules in water, and order 49 of 53 clearly different pairs rightly, but its differences are about as far off as the measured ones are large. Against films' etch rates it's 27 kJ/mol (30%) off for Si, Ge and their compounds, and 44 (54%) too low for metals' oxides. It orders only 24 of 35 clear pairs of films rightly, and wrongly makes nitride faster than silica in dilute HF, and Ge slower than Si in H₂O₂.", "In our oxidations by peroxides, ωB97M-V is on average 14 kJ/mol (about 12% of the barrier) above CCSD(T) at 100 highest saddles whose O–O is over 1.7 Å, by up to 49, but on average level with it at 292 shorter ones. So a barrier with a long O–O is probably too high, and its choice between two mechanisms with unlike O–O lengths is unreliable.", "The products' complex is the lowest oxidised form that was found, which may lie further steps beyond the last saddle."], "members": [{"member": "Si(SiH₃)₃–H", "ωB97M-V": 147.4, "PBE0-D3(BJ)": 134.0, "r²SCAN-D4": 105.0, "LC-ωPBE-D3(BJ)": 167.4, "CCSD(T)": 151.6, "ωB97M-V in C-PCM": 151.1}, {"member": "Si(GeH₃)(SiH₃)₂–H", "ωB97M-V": 145.8, "PBE0-D3(BJ)": 131.7, "r²SCAN-D4": 101.1, "LC-ωPBE-D3(BJ)": 166.9, "ωB97M-V in C-PCM": 145.4}, {"member": "Si(GeH₃)₂(SiH₃)–H", "ωB97M-V": 144.3, "PBE0-D3(BJ)": 130.5, "r²SCAN-D4": 99.8, "LC-ωPBE-D3(BJ)": 165.0, "ωB97M-V in C-PCM": 145.9}, {"member": "Si(GeH₃)₃–H", "ωB97M-V": 146.3, "PBE0-D3(BJ)": 133.0, "r²SCAN-D4": 102.2, "LC-ωPBE-D3(BJ)": 167.3, "ωB97M-V in C-PCM": 150.1}], "agreement": {"margin": 4.0, "all methods": {"on_each_member's_sign": {"agree": 4, "disagree": 0}, "on_each_pair's_order": {"agree": 0, "disagree": 0, "too_close_to_tell": 6}}, "PBE0-D3(BJ) against ωB97M-V": {"on_each_member's_sign": {"agree": 4, "disagree": 0}, "on_each_pair's_order": {"agree": 0, "disagree": 0, "too_close_to_tell": 6}, "mean_difference": -13.7, "mean_absolute_difference_as_percent_of_the_mean_size": 9.4, "mean_absolute_difference_in_changes_between_members_as_percent_of_their_mean_size": null}, "r²SCAN-D4 against ωB97M-V": {"on_each_member's_sign": {"agree": 4, "disagree": 0}, "on_each_pair's_order": {"agree": 0, "disagree": 0, "too_close_to_tell": 6}, "mean_difference": -43.9, "mean_absolute_difference_as_percent_of_the_mean_size": 30.1, "mean_absolute_difference_in_changes_between_members_as_percent_of_their_mean_size": null}, "LC-ωPBE-D3(BJ) against ωB97M-V": {"on_each_member's_sign": {"agree": 4, "disagree": 0}, "on_each_pair's_order": {"agree": 0, "disagree": 0, "too_close_to_tell": 6}, "mean_difference": 20.7, "mean_absolute_difference_as_percent_of_the_mean_size": 14.2, "mean_absolute_difference_in_changes_between_members_as_percent_of_their_mean_size": null}, "ωB97M-V in C-PCM against ωB97M-V": {"on_each_member's_sign": {"agree": 4, "disagree": 0}, "on_each_pair's_order": {"agree": 0, "disagree": 0, "too_close_to_tell": 6}, "mean_difference": 2.17, "mean_absolute_difference_as_percent_of_the_mean_size": 1.6, "mean_absolute_difference_in_changes_between_members_as_percent_of_their_mean_size": null}}}, {"quantity": "the free energy of the whole reaction with the neutral reagent, between separate molecules with no explicit water at 25 °C, in kJ/mol", "methods_and_checks": ["Each cluster is a free molecule, whose name gives the bond that breaks after a dash, or as atoms 1 and 2 of its SMILES, and one step's rate isn't a film's etch rate. The functionals' values are def2-TZVPD single points by PySCF 2.15.1, in SMD water unless another continuum is named, on B3LYP-D4's structures, which a learned potential proposed, and with B3LYP-D4's vibrations. Any CCSD(T) is Psi4 1.11's DLPNO, with MP2's correction to the basis limit and ωB97M-V's solvation. The separate reactants are the cluster alone, and the etchant with its waters, each at 1 mol/L but for water, which is pure.", "Against eight measured equilibria, ωB97M-V's net reactions are 28 kJ/mol (109%) too favourable for the four in which HF replaces a borate's OH, and 6 (47%) off on average for the rest."], "members": [{"member": "Si(SiH₃)₃–H", "ωB97M-V": -391.8, "PBE0-D3(BJ)": -385.7, "r²SCAN-D4": -387.7, "LC-ωPBE-D3(BJ)": -392.3, "CCSD(T)": -401.8, "ωB97M-V in C-PCM": -389.2}, {"member": "Si(GeH₃)(SiH₃)₂–H", "ωB97M-V": -393.1, "PBE0-D3(BJ)": -386.8, "r²SCAN-D4": -389.1, "LC-ωPBE-D3(BJ)": -393.6, "CCSD(T)": -403.5, "ωB97M-V in C-PCM": -390.7}, {"member": "Si(GeH₃)₂(SiH₃)–H", "ωB97M-V": -395.1, "PBE0-D3(BJ)": -388.6, "r²SCAN-D4": -391.3, "LC-ωPBE-D3(BJ)": -395.4, "CCSD(T)": -406.1, "ωB97M-V in C-PCM": -392.8}, {"member": "Si(GeH₃)₃–H", "ωB97M-V": -396.9, "PBE0-D3(BJ)": -390.2, "r²SCAN-D4": -393.1, "LC-ωPBE-D3(BJ)": -397.0, "CCSD(T)": -407.9, "ωB97M-V in C-PCM": -394.5}], "agreement": {"margin": 4.0, "all methods": {"on_each_member's_sign": {"agree": 4, "disagree": 0}, "on_each_pair's_order": {"agree": 1, "disagree": 0, "too_close_to_tell": 5}}, "PBE0-D3(BJ) against ωB97M-V": {"on_each_member's_sign": {"agree": 4, "disagree": 0}, "on_each_pair's_order": {"agree": 1, "disagree": 0, "too_close_to_tell": 5}, "mean_difference": 6.4, "mean_absolute_difference_as_percent_of_the_mean_size": 1.6, "mean_absolute_difference_in_changes_between_members_as_percent_of_their_mean_size": null}, "r²SCAN-D4 against ωB97M-V": {"on_each_member's_sign": {"agree": 4, "disagree": 0}, "on_each_pair's_order": {"agree": 1, "disagree": 0, "too_close_to_tell": 5}, "mean_difference": 3.92, "mean_absolute_difference_as_percent_of_the_mean_size": 1.0, "mean_absolute_difference_in_changes_between_members_as_percent_of_their_mean_size": null}, "LC-ωPBE-D3(BJ) against ωB97M-V": {"on_each_member's_sign": {"agree": 4, "disagree": 0}, "on_each_pair's_order": {"agree": 1, "disagree": 0, "too_close_to_tell": 5}, "mean_difference": -0.35, "mean_absolute_difference_as_percent_of_the_mean_size": 0.1, "mean_absolute_difference_in_changes_between_members_as_percent_of_their_mean_size": null}, "CCSD(T) against ωB97M-V": {"on_each_member's_sign": {"agree": 4, "disagree": 0}, "on_each_pair's_order": {"agree": 1, "disagree": 0, "too_close_to_tell": 5}, "mean_difference": -10.6, "mean_absolute_difference_as_percent_of_the_mean_size": 2.7, "mean_absolute_difference_in_changes_between_members_as_percent_of_their_mean_size": null}, "ωB97M-V in C-PCM against ωB97M-V": {"on_each_member's_sign": {"agree": 4, "disagree": 0}, "on_each_pair's_order": {"agree": 1, "disagree": 0, "too_close_to_tell": 5}, "mean_difference": 2.43, "mean_absolute_difference_as_percent_of_the_mean_size": 0.6, "mean_absolute_difference_in_changes_between_members_as_percent_of_their_mean_size": null}}}]}